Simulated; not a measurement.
{"formula": "CoPt5", "space_group": "Cmmm", "property": "magnetic ground state among collinear orders", "method": {"name": "r²SCAN", "program": "dft", "known_error": "On metals of V to Ni other than oxides and halides in our tests, it told rightly whether a magnet has a net moment or is an antiferromagnet in 82 of 96, made strong magnets' net moments 14% too large on average, and gave moments to 13 of 22 that have no magnetic order. Its competing phases and elements may have used one too. Put on one zero, their energies agreed within 0.13 meV per atom in nine of ten, but about one magnetic run in fifty ended in another state."}, "notes": ["The moments are spins alone, and a site's is that within a sphere whose radius is about 0.4 of its atom's shortest bond.", "A label such as Pt1 counts that element's sites, in the structure's order.", "The values with spin–orbit coupling rest on a further run, with no atom moved and the spins started along c. All the others leave it out.", "Moments that are too large can reverse the polarisation's sign, as they do in iron.", "In our tests r²SCAN made most magnetic metals' net moments too large, a few by over half. A weak moment can be several times too large, and even a large one may not be real."], "caution": "Some of these results are doubtful; see the notes after them.", "values": {"magnetic_order": "ferromagnetic", "kind_of_order_is_decided_in_this_method": true, "net_moment_μB_per_formula_unit": 3.61, "magnetisation_T": 0.47, "site_moments_μB": {"Co": 2.32, "Pt1": 0.35, "Pt2": 0.26, "Pt3": 0.28}, "spin_polarisation_at_fermi_level_percent": -4, "with_spin_orbit": {"sizes_of_spin_moments_μB": {"Co": 2.31, "Pt": {"from": 0.2, "to": 0.32}}, "net_spin_moment_μB_per_formula_unit": 3.37}, "without_it_on_the_same_k_points": {"sizes_of_spin_moments_μB": {"Co": 2.32, "Pt": 0.29}, "net_spin_moment_μB_per_formula_unit": 3.62}, "list_of_orders": [{"order": "parallel spins", "energy_meV_per_magnetic_atom": 0}, {"order": "spins opposed in none of the Co–Co pairs at 3.88 Å, none at 3.90 Å and half at 6.16 Å", "energy_meV_per_magnetic_atom": 9.8}, {"order": "spins opposed in none of the Co–Co pairs at 3.88 Å, all at 3.90 Å and all at 6.16 Å", "energy_meV_per_magnetic_atom": 16.8}, {"order": "spins opposed in none of the Co–Co pairs at 3.88 Å, none at 3.90 Å and all at 6.16 Å", "energy_meV_per_magnetic_atom": 19.7}, {"order": "spins opposed in all of the Co–Co pairs at 3.88 Å, none at 3.90 Å and half at 6.16 Å", "energy_meV_per_magnetic_atom": 39}]}, "structure": {"cell": {"a": 3.873, "b": 11.729, "c": 3.903}, "sites": [["Co", "2a", 0, 0, 0], ["Pt", "2c", 0.5, 0, 0.5], ["Pt", "4i", 0, 0.3399, 0], ["Pt", "4j", 0, 0.1651, 0.5]], "relaxed_in": "r²SCAN", "starting_structure": "a calculated one from the Alexandria database"}, "ground_state": {"method": "r²SCAN", "program": "dft", "energy_above_hull_meV_per_atom": 0}, "notes_on_the_results": {"notes": ["By their coarse meshes of k-points, the list's energies can be several meV off.", "The polarisation is averaged over about 0.1 eV, and is negative since it favours the minority spin.", "This is the lowest state found from nine collinear starts. The list's distances and energies, per Co, are from rougher runs with fewer k-points, on the structure relaxed from parallel spins. With the two compared states relaxed and with the full k-points, the best other state of short period lies 14.4 meV per Co higher. An order that turns over less often, as with two layers up and two down, lies closer to parallel spins, at +5.9 meV per Co with the full k-points, but isn't counted as the best other state. The list leaves out further states, from +46 up."]}}